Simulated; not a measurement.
{"formula": "Ba2Y(CO3)2F3", "space_group": "Pbcn", "property": "relaxed structure and formation energy", "method": {"name": "r²SCAN", "program": "dft", "known_error": "On oxides and halides in our tests, it missed measured formation enthalpies by 0.07 eV per atom and volumes by 1% on average. Its competing phases and elements may have used any of our builds. Put on one zero, their energies agreed within 0.13 meV per atom in nine of ten, but about one magnetic run in fifty ended in another state."}, "notes": ["A learned potential took the relaxation's first steps, and DFT finished it. No distortion of lower symmetry was looked for, except any that an order of spins or orbitals brings, so the crystal may be unstable against one.", "The hull is built from a list of measured and predicted phases of these elements, in the same method. Most of those were relaxed by a learned potential and then loosely by DFT, which in a few left the potential's cell as it was.", "In our tests the cohesive energies of 22 transition metals missed by 0.4 eV per atom on average, and a compound carries its elements' errors in proportion.", "A label such as O1 counts that element's sites, in the structure's order.", "Our list of phases has no other structure of this formula, so none was compared.", "The gap in r²SCAN is typically 20 to 30% too narrow, by our tests."], "values": {"formation_energy_eV_per_atom": -3.049, "energy_above_hull_meV_per_atom": 0, "cohesive_energy_eV_per_atom": 6.13, "band_gap_eV": 6.08, "gap_is_direct": false, "least_direct_gap_eV": 6.09, "density_g_per_cm3": 4.62, "volume_Å3_per_atom": 13.89, "magnetic_order": "none", "dimensions_of_bonding": 3, "is_polar": false, "nearest_neighbours_Å": {"C–O": 1.27, "Y–F": 2.28, "Ba–F": 2.58}, "neighbours": {"Ba": "4 F at 2.58 to 2.81 Å and 5 O at 2.77 to 2.85 Å", "Y": "3 F at 2.28 Å and 6 O (2 at 2.40, 2 at 2.42 and 2 at 2.53 Å)", "C": "3 O (1 at 1.27, 1 at 1.29 and 1 at 1.30 Å)", "O1 and O2": "1 C at 1.29 to 1.30 Å, 1 Y at 2.42 to 2.53 Å and 2 Ba at 2.77 to 2.85 Å", "O3": "1 C at 1.27 Å, 1 Y at 2.40 Å and 1 Ba at 2.79 Å", "F1": "1 Y at 2.28 Å and 2 Ba at 2.58 Å", "F2": "1 Y at 2.28 Å and 3 Ba (1 at 2.72, 1 at 2.76 and 1 at 2.81 Å)"}, "shortest_distances_of_other_pairs_Å": {"Ba–Y": 3.96}, "lowest_mixture_of_other_formulas": [{"formula": "BaCO3", "space_group": "Pnma", "share_of_atoms": 0.595, "formation_energy_eV_per_atom": -2.45, "structure_is_from": "the Materials Project"}, {"formula": "BaY2F8", "space_group": "C2/m", "share_of_atoms": 0.262, "formation_energy_eV_per_atom": -4.432, "structure_is_from": "the Materials Project"}, {"formula": "Y(CO3)F", "space_group": "P-62c", "share_of_atoms": 0.143, "formation_energy_eV_per_atom": -2.914, "structure_is_from": "our own calculations"}], "energy_above_that_mixture_meV_per_atom": -13}, "measured": ["Measured at an unlisted temperature: a = 9.458 Å, b = 6.966 Å and c = 11.787 Å (European Journal of Solid State Inorganic Chemistry 28, 727, 1991; COD 1000330). The relaxed volume is 0.2% larger. In the measured cell, the relaxed fractional coordinates put every atom within 0.03 Å of its measured place.", "Measured: volume 13.87 Å³/atom (diffraction)."], "structure": {"cell": {"a": 9.467, "b": 6.96, "c": 11.805}, "sites": [["Ba", "8d", 0.1203, 0.2382, 0.0711], ["Y", "4c", 0, 0.7726, 0.25], ["C", "8d", 0.1943, 0.4795, 0.3204], ["O", "8d", 0.0894, 0.4797, 0.8862], ["O", "8d", 0.1876, 0.4562, 0.7176], ["O", "8d", 0.202, 0.1197, 0.8552], ["F", "4c", 0, 0.1003, 0.25], ["F", "8d", 0.0941, 0.1504, 0.578]], "relaxed_in": "r²SCAN", "before_relaxation": {"source": "a measured one from the Crystallography Open Database", "space_group": "Pbcn", "cell": {"a": 9.458, "b": 6.966, "c": 11.787}, "sites": [["Ba", "8d", 0.1205, 0.2381, 0.0713], ["Y", "4c", 0, 0.7732, 0.25], ["C", "8d", 0.193, 0.4774, 0.3204], ["O", "8d", 0.0902, 0.4806, 0.8878], ["O", "8d", 0.1865, 0.456, 0.7185], ["O", "8d", 0.2011, 0.1207, 0.8553], ["F", "4c", 0, 0.1019, 0.25], ["F", "8d", 0.0945, 0.1511, 0.5789]]}}, "notes_on_the_results": {"notes": ["Through its 5 O and 4 F, Ba shares a face with 1 Y, edges with 4 Ba and 3 Y, and corners with 3 Ba and 5 C. Through its 6 O and 3 F, Y shares faces with 2 Ba, edges with 6 Ba and 2 C, and corners with 2 C. Through its 3 O, C shares an edge with 1 Y, and corners with 5 Ba and 1 Y.", "The formation energy is relative to bcc Ba, hcp Y (ferromagnetic in r²SCAN, unlike the real metal; the moments lower that metal by about 40 meV per Y atom), graphite, O₂ molecules and F₂ molecules.", "The relaxed crystal is itself among the listed phases, one from the Materials Project, and the Materials Project or the COD lists a sample in its space group.", "No moments survive from a start with parallel spins.", "The band gap is indirect, from a point near k = (0.42, 0, 0) to a point near k = (0, 0.41, 0). The least direct gap lies at a point near k = (0, 0.38, 0). Here k is in the reciprocal axes of the conventional cell."]}, "run_times": {"relaxation_and_ground_state": ["The learned potential PET-MAD, first guess at the structure, which DFT may not use (56 atoms): 13 s on 4 vCPUs (Intel Xeon).", "r²SCAN single point, 2 runs (56 atoms): 32 s (12 k-points, spin-polarised) and 39 s (48 k-points) on 4 vCPUs (AMD EPYC).", "r²SCAN relaxation (56 atoms, 12 k-points, 5 steps): 32 s on 4 vCPUs (Intel Xeon 6975P-C).", "r²SCAN single point with band energies, 3 runs (56 atoms, 12 k-points): from 46 s (bands at 27 k-points) to 74 s (bands at 45 k-points) on 4 vCPUs, summing to 3.0 min.", "Together these used 20 vCPU-minutes."]}}